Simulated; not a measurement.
{"formula": "Rb3Tl3HgF8", "space_group": "R-3m", "property": "band gap", "method": {"name": "HSE06, without phonons or spin–orbit coupling, but for the values that name the coupling", "program": "dft"}, "notes": ["The change that spin–orbit coupling makes to the gap is from HSE06 made self-consistent with it.", "In our tests on five halides of Tl or Pb, HSE06's gap with the coupling was 0.4 to 1.0 eV narrower than the measured one.", "Coordinates of k are in the reciprocal axes of the conventional cell."], "structure": {"cell": {"a": 7.855, "c": 19.058}, "sites": [["Rb", "9d", 0.5, 0, 0.5], ["Tl", "9e", 0.5, 0, 0], ["Hg", "3b", 0, 0, 0.5], ["F", "6c", 0, 0, 0.2499], ["F", "18h", 0.1399, 0.8601, 0.571]], "relaxed_in": "r²SCAN", "starting_structure": "a calculated one from the Alexandria database"}, "values": {"band_gap_eV": 4.12, "gap_type": "indirect, but nearly direct", "valence_top_at": "zone-boundary point k = (0.5, 0, 0.5)", "conduction_bottom_at": "zone-boundary point k = (0, 0, 1.5)", "least_direct_gap_eV": 4.14, "least_direct_gap_at": "zone-boundary point k = (0, 0, 1.5)", "band_gap_with_spin_orbit_eV": 4.06, "least_direct_gap_with_spin_orbit_eV": 4.09}, "ground_state": {"method": "r²SCAN", "program": "dft", "energy_above_hull_meV_per_atom": 59, "band_gap_eV": 3.25, "band_gap_with_spin_orbit_eV": 3.2, "magnetic_order": "none"}, "notes_on_the_results": {"on_the_method": {"known_error": "In our tests on ten ionic halides to which it gave 4 to 6 eV, HSE06 was 1.1 to 2.6 eV narrower than the measured band gap."}}, "run_times": {"this_property": ["HSE06 single point with band energies (15 atoms, 16 k-points, bands at 2 k-points): 16 s on 16 vCPUs (Intel Xeon).", "HSE06+SOC single point with band energies (15 atoms, 16 k-points, bands at 2 k-points): 1.8 min on 32 vCPUs (Intel Xeon).", "Together these used 62 vCPU-minutes."]}}